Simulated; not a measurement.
{"material": "amorphous SiO₂/largely crystalline HfO₂ with an oxide layer of 75% Lu and 25% Ho", "family": "dipole layers between amorphous silica and largely crystalline hafnia", "design": {"dopant": "Ho", "codopant": "Lu", "share": 75}, "added_cations_1e14_per_cm2": {"Ho": 1.81, "Lu": 5.44}, "method": "Learned potentials made this structure. NEP89 quenched the two films, and PET-MAD relaxed them, and then, with every mass set to 25 u, melted the middle of the stack at 5000 K, held it at 3200 K for 4.5 ps, cooled it to 1400 K in 9 ps and then to 100 K, and relaxed it. r²SCAN in our DFT code at 500 eV (PAW, Γ point, dipole correction) then relaxed it for up to 12 steps, towards 0.12 eV/Å. Atoms tagged 0 stayed where the potentials put them, and those tagged 2 moved as one body. The undoped stacks' and crystalline oxides' values were calculated beforehand in our DFT code, with the same PAW files. A threshold shift is the vacuum step of a blank, which is the same stack with a layer of HfO₂, less this stack's. The learned potential is poor for open 4f shells, so it melted Y in place of Ho, and only the DFT relaxation tells the two apart. There Ho is trivalent, with its 4f electrons held in the core, so their levels are left out of the gap.", "check_against_measurements": "This method missed its check: for six elements, differences between mean shifts were 0.32 V off, where 0.25 was allowed and predicting no change gives 0.44. That supports a large change's direction, and not its size. The other quantities are unchecked. No measured shift was compared for Ho. No measured shift was compared for Lu.", "limits": "There is no silicon channel, gate metal or fixed charge, and the layer was put at the interface by hand. The potentials have no explicit long-range electrostatics. PET-MAD's energies favour large dipoles more than r²SCAN's do, so it probably exaggerates differences between layers. The slab's free faces can set its gap. The melt's height is fixed by an assumed volume for each oxide, which the added thickness mostly repeats.", "note": "This is one small glass. Its step scatters from glass to glass by 0.6 to 1.2 V, depending on the layer, so only the mean of many is a prediction. A state's shares are as our DFT code divides it among the atoms, and another division would give other shares.", "caution": "Some of these results are doubtful; see the notes after them.", "zero_of_the_shifts": "The blank only adds HfO₂ to HfO₂, which should shift nothing, yet its vacuum step lies 0.26 ± 0.05 V from that of the stack with no layer, for an unknown cause. So the zero of these shifts is unsure by about that much, and those from the blank were mostly more negative than the measured ones. This layer's mean shift is negative from the blank and positive from the stack with no layer, so the calculation doesn't show which way it moves a threshold.", "threshold_shift_of_all_cells_V": {"mean": -0.136, "standard_error": 0.077, "cells": 128, "mean_from_the_stack_with_no_layer": 0.129}, "r2SCAN": {"vacuum_step_hafnia_less_silica_eV": -2.513, "slab_gap_eV": 3.286, "highest_filled_state_shares": {"O": 0.9, "Si": 0.01, "Hf": 0.01, "Lu": 0.07, "Ho": 0.0}, "lowest_empty_state_shares": {"O": 0.48, "Si": 0.0, "Hf": 0.49, "Lu": 0.01, "Ho": 0.02}, "threshold_shift_V": 0.868, "largest_force_left_eV_per_angstrom": 0.11, "dopants": {"Ho": {"effective_coordination_number": 6.35, "oxygen_bond_angstrom": 2.27, "share_of_its_oxygens_on_Si": 0.07, "share_of_its_oxygens_on_Hf": 1.0}, "Lu": {"effective_coordination_number": 5.34, "oxygen_bond_angstrom": 2.226, "share_of_its_oxygens_on_Si": 0.46, "share_of_its_oxygens_on_Hf": 0.62}}, "Si_O_Si_bridges": 41, "oxygens_on_one_Si": 14, "O_O_bonds": 0}, "structure_from_the_learned_potentials": {"cell_angstrom": [10.5, 10.5, 29.0], "elements": "O O O O O O Si Si Si O O O Si O Si Si Si Si O O O O O Si O O O Si O O Si O O O Si O O O Si O O Si O O O O O Si Si O Si O O O O O Si O O Si O Si O Si Si Si O O Si O O O O Hf Hf O Hf Hf O O Hf O O O Hf O O O O O O O Hf O Hf O O O O O Hf Hf O O O Hf Hf Hf O Hf O Hf O O O Hf O Hf O O O O O Hf O O O O O Hf O O Hf O Hf O O O Hf O O Hf Hf O O O Lu O Lu Lu O Lu O O O Ho O Lu Lu O Ho O O O", "tags": "11001100000011010001100001110101101101101100000100001011100001010101011112222112122221212122212121222122211211112112121221211112221211111111221211111111111111111111", "positions_angstrom": [[3.116, 5.098, 10.258], [3.291, 2.537, 10.834], [2.245, 6.961, 5.89], [9.739, 0.756, 5.104], [2.248, 2.823, 16.816], [6.328, 10.304, 10.358], [4.377, 3.445, 6.672], [8.325, 4.834, 6.452], [2.793, 5.748, 6.819], [3.972, 4.904, 6.039], [1.731, 2.239, 8.742], [9.006, 8.667, 5.431], [5.849, 9.759, 17.075], [3.039, 8.966, 13.065], [6.05, 4.673, 8.68], [7.725, 0.228, 11.105], [5.438, 9.182, 6.508], [8.047, 7.608, 6.228], [8.058, 1.578, 6.874], [1.307, 0.883, 10.85], [3.651, 7.592, 10.676], [2.16, 9.079, 7.641], [0.265, 2.458, 6.68], [9.608, 6.411, 8.463], [4.755, 3.789, 8.232], [6.944, 3.963, 9.829], [4.347, 2.408, 14.346], [0.212, 10.16, 10.962], [3.973, 8.956, 5.833], [2.166, 6.59, 12.709], [6.451, 1.424, 6.752], [7.935, 1.838, 10.979], [3.726, 4.232, 12.709], [10.213, 9.863, 7.311], [2.82, 3.974, 11.341], [1.328, 4.037, 11.933], [1.187, 9.284, 5.233], [5.485, 6.023, 9.394], [5.033, 3.41, 13.303], [9.506, 5.06, 7.565], [9.534, 6.079, 10.016], [5.422, 6.193, 14.14], [5.422, 9.258, 8.151], [1.712, 4.614, 7.29], [3.032, 2.526, 6.558], [6.487, 8.022, 6.102], [5.645, 2.652, 6.04], [3.908, 6.372, 9.631], [9.346, 2.083, 6.014], [3.34, 6.514, 8.131], [2.411, 8.58, 6.105], [6.914, 4.845, 7.299], [10.35, 5.295, 13.96], [8.411, 7.38, 7.837], [0.807, 9.194, 9.824], [9.17, 10.304, 10.441], [2.523, 1.436, 9.931], [0.404, 7.352, 8.234], [8.251, 6.157, 5.515], [1.647, 2.975, 7.313], [6.047, 0.08, 5.948], [3.421, 7.572, 12.324], [5.942, 1.275, 8.285], [7.287, 3.262, 11.247], [10.173, 9.781, 5.69], [5.302, 0.053, 9.137], [8.738, 3.546, 5.53], [3.738, 0.414, 9.512], [0.667, 8.96, 8.255], [5.906, 2.926, 12.059], [0.222, 9.666, 12.494], [6.68, 6.821, 14.893], [4.899, 6.972, 12.821], [1.96, 4.473, 22.364], [8.957, 4.467, 22.37], [0.208, 0.332, 22.072], [0.214, 7.056, 23.465], [3.42, 6.59, 16.826], [2.929, 7.589, 18.763], [7.211, 5.582, 22.085], [3.906, 1.743, 16.213], [7.211, 0.333, 22.079], [5.463, 5.913, 23.896], [0.193, 3.053, 21.881], [3.71, 1.804, 23.465], [4.543, 8.849, 17.286], [1.958, 0.664, 23.882], [2.09, 10.194, 20.123], [5.457, 3.101, 23.85], [9.04, 0.051, 19.874], [1.968, 8.356, 23.828], [3.727, 8.306, 21.877], [0.204, 1.805, 23.464], [10.406, 2.53, 18.555], [3.718, 7.058, 23.465], [4.03, 6.022, 14.972], [8.964, 8.354, 23.842], [5.981, 4.607, 13.958], [1.964, 5.917, 23.888], [1.952, 3.103, 23.831], [5.464, 9.718, 22.361], [0.472, 0.942, 19.807], [8.96, 0.658, 23.89], [3.713, 0.333, 22.07], [5.468, 8.355, 23.84], [7.308, 6.755, 16.831], [2.588, 9.483, 17.841], [5.463, 4.468, 22.373], [5.378, 10.467, 20.368], [5.793, 4.27, 18.438], [3.49, 4.988, 18.262], [8.819, 9.649, 17.908], [5.455, 0.658, 23.888], [7.559, 5.382, 18.414], [2.065, 8.143, 16.358], [7.207, 1.804, 23.472], [8.735, 5.515, 16.124], [8.959, 9.718, 22.363], [9.317, 3.07, 16.158], [8.966, 5.911, 23.894], [3.718, 3.054, 21.884], [2.046, 2.29, 19.803], [3.715, 5.58, 22.08], [1.497, 9.602, 14.242], [2.456, 0.163, 15.93], [7.878, 2.041, 14.359], [9.214, 7.758, 17.57], [8.951, 3.102, 23.848], [7.206, 3.051, 21.887], [1.962, 9.722, 22.357], [6.854, 0.115, 18.136], [0.21, 5.579, 22.079], [3.553, 6.16, 20.019], [7.558, 2.873, 18.389], [3.827, 1.267, 20.077], [5.293, 5.21, 20.218], [0.507, 10.318, 18.05], [2.054, 4.936, 20.316], [1.71, 3.889, 18.526], [5.21, 2.605, 19.61], [0.208, 8.304, 21.879], [7.216, 7.058, 23.472], [9.091, 4.164, 17.798], [7.217, 8.303, 21.882], [10.371, 8.64, 14.864], [5.452, 6.109, 17.31], [8.489, 4.107, 14.354], [8.36, 4.166, 12.122], [10.171, 5.307, 11.788], [9.02, 0.001, 14.062], [0.236, 5.165, 18.199], [7.262, 1.816, 16.349], [5.558, 0.415, 15.978], [7.676, 10.143, 12.576], [7.103, 8.77, 16.74], [0.45, 1.508, 16.395], [3.696, 0.717, 18.13], [2.04, 5.024, 14.045], [0.086, 6.865, 16.066], [0.488, 0.878, 14.36], [7.032, 1.358, 19.982], [1.823, 5.573, 16.11], [5.383, 3.044, 16.825], [8.924, 0.312, 16.334]]}, "structure_after_r2SCAN": {"cell_angstrom": [10.5, 10.5, 29.0], "elements": "O O O O O O Si Si Si O O O Si O Si Si Si Si O O O O O Si O O O Si O O Si O O O Si O O O Si O O Si O O O O O Si Si O Si O O O O O Si O O Si O Si O Si Si Si O O Si O O O O Hf Hf O Hf Hf O O Hf O O O Hf O O O O O O O Hf O Hf O O O O O Hf Hf O O O Hf Hf Hf O Hf O Hf O O O Hf O Hf O O O O O Hf O O O O O Hf O O Hf O Hf O O O Hf O O Hf Hf O O O Lu O Lu Lu O Lu O O O Ho O Lu Lu O Ho O O O", "tags": "11001100000011010001100001110101101101101100000100001011100001010101011112222112122221212122212121222122211211112112121221211112221211111111221211111111111111111111", "positions_angstrom": [[2.983, 5.118, 10.244], [3.228, 2.57, 10.89], [2.245, 6.961, 5.89], [9.739, 0.756, 5.104], [2.064, 3.016, 16.733], [6.288, 10.358, 10.364], [4.377, 3.445, 6.672], [8.325, 4.834, 6.452], [2.793, 5.748, 6.819], [3.972, 4.904, 6.039], [1.731, 2.239, 8.742], [9.006, 8.667, 5.431], [5.664, 9.968, 17.078], [2.864, 9.05, 13.016], [6.05, 4.673, 8.68], [7.679, 0.284, 11.096], [5.438, 9.182, 6.508], [8.047, 7.608, 6.228], [8.058, 1.578, 6.874], [1.275, 0.913, 10.837], [3.537, 7.615, 10.636], [2.16, 9.079, 7.641], [0.265, 2.458, 6.68], [9.608, 6.411, 8.463], [4.755, 3.789, 8.232], [6.999, 3.976, 9.793], [4.297, 2.602, 14.324], [0.148, 10.227, 10.926], [3.973, 8.956, 5.833], [2.004, 6.666, 12.652], [6.451, 1.424, 6.752], [7.912, 1.899, 11.095], [3.693, 4.389, 12.683], [10.213, 9.863, 7.311], [2.751, 4.014, 11.366], [1.282, 4.077, 12.033], [1.187, 9.284, 5.233], [5.432, 5.974, 9.466], [5.012, 3.597, 13.284], [9.506, 5.06, 7.565], [9.521, 6.097, 10.016], [5.28, 6.38, 14.13], [5.422, 9.258, 8.151], [1.712, 4.614, 7.29], [3.032, 2.526, 6.558], [6.487, 8.022, 6.102], [5.645, 2.652, 6.04], [3.853, 6.362, 9.639], [9.346, 2.083, 6.014], [3.34, 6.514, 8.131], [2.411, 8.58, 6.105], [6.914, 4.845, 7.299], [10.288, 5.496, 14.033], [8.411, 7.38, 7.837], [0.745, 9.21, 9.831], [9.114, 10.389, 10.398], [2.511, 1.461, 9.943], [0.404, 7.352, 8.234], [8.251, 6.157, 5.515], [1.647, 2.975, 7.313], [6.047, 0.08, 5.948], [3.262, 7.665, 12.268], [5.942, 1.275, 8.285], [7.324, 3.367, 11.25], [10.173, 9.781, 5.69], [5.28, 0.063, 9.126], [8.738, 3.546, 5.53], [3.727, 0.447, 9.526], [0.667, 8.96, 8.255], [5.91, 3.144, 12.054], [0.116, 9.774, 12.473], [6.449, 7.113, 14.92], [4.742, 7.103, 12.797], [1.737, 4.774, 22.314], [8.734, 4.768, 22.32], [-0.014, 0.633, 22.022], [-0.009, 7.358, 23.415], [3.265, 6.79, 16.791], [2.714, 7.795, 18.7], [6.988, 5.883, 22.035], [3.734, 1.933, 16.157], [6.988, 0.634, 22.029], [5.24, 6.214, 23.846], [-0.03, 3.354, 21.831], [3.487, 2.105, 23.415], [4.362, 9.055, 17.284], [1.736, 0.965, 23.832], [1.876, 10.45, 20.112], [5.234, 3.402, 23.799], [8.84, 0.274, 19.847], [1.746, 8.658, 23.778], [3.504, 8.607, 21.826], [-0.018, 2.106, 23.414], [10.207, 2.753, 18.51], [3.495, 7.36, 23.414], [3.887, 6.151, 14.954], [8.741, 8.655, 23.792], [5.918, 4.82, 13.971], [1.741, 6.218, 23.838], [1.729, 3.404, 23.781], [5.241, 10.02, 22.31], [0.268, 1.175, 19.746], [8.737, 0.96, 23.84], [3.49, 0.634, 22.02], [5.245, 8.656, 23.79], [7.136, 6.954, 16.821], [2.392, 9.68, 17.752], [5.24, 4.769, 22.322], [5.173, 10.7, 20.319], [5.61, 4.477, 18.415], [3.323, 5.184, 18.239], [8.639, 9.827, 17.878], [5.232, 0.959, 23.837], [7.393, 5.581, 18.4], [1.92, 8.338, 16.26], [6.985, 2.106, 23.422], [8.501, 5.675, 16.061], [8.736, 10.019, 22.312], [9.201, 3.249, 16.105], [8.744, 6.212, 23.844], [3.495, 3.355, 21.833], [1.858, 2.528, 19.72], [3.492, 5.882, 22.03], [1.345, 9.746, 14.203], [2.288, 0.357, 15.883], [7.704, 2.214, 14.338], [9.059, 7.951, 17.493], [8.728, 3.403, 23.797], [6.983, 3.353, 21.836], [1.739, 10.024, 22.306], [6.657, 0.357, 18.113], [-0.013, 5.88, 22.029], [3.352, 6.379, 19.958], [7.372, 3.068, 18.338], [3.621, 1.489, 20.007], [5.097, 5.424, 20.193], [0.331, 10.549, 18.0], [1.828, 5.186, 20.254], [1.523, 4.123, 18.443], [5.02, 2.818, 19.583], [-0.015, 8.605, 21.829], [6.993, 7.36, 23.421], [8.909, 4.348, 17.741], [6.994, 8.604, 21.831], [10.209, 8.832, 14.86], [5.276, 6.316, 17.309], [8.398, 4.259, 14.305], [8.394, 4.299, 12.102], [10.251, 5.521, 11.818], [8.872, 0.179, 14.045], [0.028, 5.378, 18.134], [7.073, 2.004, 16.326], [5.389, 0.588, 15.943], [7.609, 10.16, 12.553], [6.922, 8.965, 16.81], [0.281, 1.684, 16.351], [3.505, 0.919, 18.073], [1.994, 5.129, 14.081], [-0.093, 6.987, 15.967], [0.33, 1.042, 14.328], [6.824, 1.577, 19.932], [1.69, 5.746, 16.132], [5.174, 3.222, 16.832], [8.748, 0.503, 16.323]]}, "notes_on_the_results": {"known_limit": "Where our DFT code holds a lanthanide's 4f shell in the core, it uses pslibrary's PAW files with an added f projector. That projector was set by agreement with VASP, so a repeat in VASP isn't wholly independent. "}, "run_times": ["melt and quench of 2 cells with the learned potential PET-MAD, 64 runs (164 atoms): 2,231 to 6,120 s each on 4 vCPUs (AMD EPYC, Intel Xeon).", "r²SCAN relaxation in our DFT code, 128 runs (164 atoms): 119 to 1,340 s each on 16 vCPUs (AMD EPYC, Intel Xeon).", "HSE06 single point in our DFT code, 4 runs (164 atoms): 562 to 1,025 s each on 16 vCPUs (AMD EPYC, Intel Xeon)."]}